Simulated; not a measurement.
{"formula": "Fe2Pd3Pt2", "space_group": "C2/m", "property": "magnetic moments under pressure", "method": {"name": "r²SCAN, from cells of slightly less and more volume with the shape and atoms relaxed, at 0 K", "program": "dft", "known_error": "In our tests of r²SCAN on three strongly magnetic metals, the net moment's fall with pressure was within 12% of the measured one in two of them, but three times too small in YFe₂, and in 29 crystals whose d ln m/d ln V was 1 or more, another meta-GGA found no magnetic order in half, and typically differed by a factor of two in the rest."}, "notes": ["The values leave out spin–orbit coupling.", "The remaining notes are on the crystal's structure and ground state.", "r²SCAN puts the magnetic metals Cr, Fe and Co too low in energy beside many of their compounds, so one that has been made can seem unstable, most of all where that element is among its competing phases.", "r²SCAN can give a metal moments that are too large, or that the real one lacks, and can choose the wrong order."], "values": {"log_moment_slope_with_log_volume": 0.15, "hydrostatic_bulk_modulus_GPa": 195}, "structure": {"cell": {"a": 8.479, "b": 3.907, "c": 6.256, "beta": 101.67}, "sites": [["Fe", "4i", 0.2925, 0, 0.8396], ["Pd", "2a", 0, 0, 0], ["Pd", "4i", 0.1395, 0, 0.4306], ["Pt", "4i", 0.4117, 0, 0.2579]], "relaxed_in": "r²SCAN", "starting_structure": "a calculated one from the Alexandria database"}, "ground_state": {"method": "r²SCAN", "program": "dft", "energy_above_hull_meV_per_atom": 10, "magnetic_order": "ferromagnetic"}, "notes_on_the_results": {"notes": ["With 2% less and more volume (steps of 0.02 in ln V), and the shape and atoms relaxed, in the same magnetic order, the pressure changes by +4.10 and −3.68 GPa, which is a bulk modulus of 195 GPa. Each 1% of volume changes a by 0.34%, b by 0.28% and c by 0.40%, and the angles too.", "The integral of the spin density's size, which is 1.31 μB per atom, changes by −0.31% when squeezed and by +0.27% when stretched, so d ln m/d ln V is 0.15. The net moment changes by −0.015 and +0.013 μB per formula unit."]}, "run_times": {"this_property": ["r²SCAN relaxation in a fixed cell, 9 runs (7 atoms, 972 k-points, spin-polarised): from 16 s (2 steps) to 54 s (4 steps) on 16 vCPUs, summing to 5.1 min."]}}